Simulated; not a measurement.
{"formula": "Ag4In5Ga", "space_group": "C2/m", "property": "plasma frequency and Fermi velocity", "method": {"name": "r²SCAN", "program": "The DFT code and BoltzTraP2 26.3.1", "known_error": "In our tests on 28 metals, its plasma frequencies missed the measured ones by 13% in the median and were mostly too high, most of all in the magnets Fe and FeSn, at 1.7 and 2.6 times the measured."}, "notes": ["BoltzTraP2 interpolated the bands from 6132 irreducible k-points. The sums over the Fermi surface are at 300 K, without spin–orbit coupling. The plasma frequency is Drude's, unscreened. All electrons are taken to have one mean free path λ, which isn't calculated. Correlations that make electrons heavier are left out."], "values": {"plasma_frequency_eV": 6.5, "rms_fermi_velocity_1e5_m_per_s": 10.1, "resistivity_times_mean_free_path_1e-16_ohm_m2": 12.4, "lowest_plasma_frequency_eV": 6.17, "highest_plasma_frequency_eV": 6.9, "resistivity_times_mean_free_path_along_best_axis_1e-16_ohm_m2": 11.2, "resistivity_times_mean_free_path_along_worst_axis_1e-16_ohm_m2": 13.9}, "structure": {"cell": {"a": 15.421, "b": 3.301, "c": 8.845, "beta": 105.53}, "sites": [["Ag", "4i", 0.1205, 0, 0.3146], ["Ag", "4i", 0.457, 0, 0.2408], ["In", "2a", 0, 0, 0], ["In", "4i", 0.3144, 0, 0.3947], ["In", "4i", 0.3131, 0, 0.9227], ["Ga", "2c", 0, 0, 0.5]], "relaxed_in": "r²SCAN", "starting_structure": "a calculated one from the Alexandria database"}, "ground_state": {"method": "r²SCAN", "program": "dft", "energy_above_hull_meV_per_atom": 84, "magnetic_order": "none"}, "notes_on_the_results": {"notes": ["The plasma frequency is 6.90 eV along b, 6.42 at 12° from a and 6.17 at 12° from the normal to the ab plane, with a root mean square of 6.50. On their own k-mesh, these sums have 0.34 states per eV and atom at the Fermi level.", "The resistivity times λ is 11.2 × 10⁻¹⁶ Ω m² along b, 12.5 at 4° from [10−1] and 13.9 at 21° from the normal to the ab plane, with a harmonic mean of 12.4."]}, "run_times": {"this_property": ["r²SCAN single point with band energies, 14 runs (10 atoms, 240 k-points): from 12 s (bands at 112 k-points) to 56 s (bands at 1,226 k-points) on 16 vCPUs, summing to 6.9 min.", "BoltzTraP2, band interpolation and Boltzmann transport, 4 runs (10 atoms, 6 bands): from 13 s (112 irreducible k-points) to 29 s (1,926 irreducible k-points) on 4 vCPUs (Intel Xeon), summing to 70 s.", "BoltzTraP2, band interpolation and Boltzmann transport (10 atoms, 6 bands, 6,132 irreducible k-points): 2.2 min on 32 vCPUs (AMD EPYC).", "Together these used 3.1 vCPU-hours."]}}